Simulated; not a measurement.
{"formula": "Y2OS2", "space_group": "P2_1/c", "property": "Bader charges", "method": {"name": "r²SCAN, with Bader's analysis of the density", "program": "our DFT code", "known_error": "In our tests on over 100 crystals, our DFT code's and VASP's mean charges of an element differed by 0.01 e in the median, and by about 0.3 e at most, in perchlorates, where our DFT code's match a calculation with all the electrons."}, "notes": ["Sites are numbered by element in the order of the structure's list, and are given only where an element's atoms differ by 0.05 e or more.", "A Bader charge is not an oxidation state: in a salt it's usually smaller, and in an alloy it also counts how the atoms share the space.", "Our own script averages the atoms' charges, and gives any maximum of the density on a bond between two like atoms of a non-metal or metalloid to those atoms.", "The remaining notes are on the crystal's structure and ground state.", "The gap in r²SCAN is typically 20 to 30% too narrow, by our tests."], "caution": "The crystal's structure or ground state is in some doubt; see the notes after the results.", "structure": {"cell": {"a": 8.282, "b": 6.888, "c": 6.867, "beta": 99.46}, "sites": [["Y", "4e", 0.0759, 0.1446, 0.322], ["Y", "4e", 0.3611, 0.5543, 0.2499], ["O", "4e", 0.1166, 0.087, 0.6495], ["S", "4e", 0.1801, 0.6334, 0.5759], ["S", "4e", 0.4242, 0.2233, 0.4695]], "relaxed_in": "r²SCAN", "starting_structure": "a measured one from the Crystallography Open Database"}, "values": {"mean_charges_e": {"Y": 2.11, "O": -1.44, "S": -1.39}, "charges_of_unlike_sites_e": {"Y1": 2.14, "Y2": 2.07}, "mean_basin_volumes_Å3": {"Y": 13.8, "O": 13.4, "S": 27.8}}, "ground_state": {"method": "r²SCAN", "program": "our DFT code", "energy_above_hull_meV_per_atom": 11, "magnetic_order": "none"}, "notes_on_the_results": {"notes": ["The remaining notes are on the crystal's structure and ground state.", "Learned potentials relaxed some other structures of this formula and put them higher, and DFT didn't calculate them, so one may still be lower."]}, "run_times": {"this_property": ["Our DFT code, r²SCAN single point with Bader charges (20 atoms, 112 k-points): 6 s on 16 vCPUs (AMD EPYC)."]}}